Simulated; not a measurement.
{"formula": "CuMoO3F2", "space_group": "P2_1/m", "property": "dielectric response", "method": {"name": "r²SCAN finite displacements for the vibrations and the Born charges, by forces and Berry phases, and HSE06 perturbation theory for the electronic permittivity, at 0 K, in its magnetic order", "program": "dft", "known_error": "In our tests of this method on magnetic insulators in which HSE06 gave a value, most of them with a U, the electronic permittivity was typically 5% from the measured one (12 crystals, whose mean errors reached 10%), and the static one typically 7% (15, many measured at room temperature, whose mean errors reached 21%)."}, "notes": ["Perturbation theory here doesn't take r²SCAN with spin, so the electronic permittivity is HSE06's, on the same structure.", "The indices and the reflectance, at normal incidence, hold well below the gap and above the vibrations, and the polarisability is by Clausius and Mossotti's relation. A single permittivity is a mean over directions, and the single index and the reflectance follow from the mean electronic permittivity. The principal indices are listed lowest first, and the birefringence is their spread.", "Tensors have x along a and y in the plane of a and b, and a Born tensor is that of the atom at its site's listed position, with a row for each direction of the field. An element's sites are numbered in the structure's order.", "The listed frequencies are harmonic, at Γ and transverse, with each degenerate set given once. Stability away from Γ wasn't calculated.", "The remaining notes are on the crystal's structure and ground state.", "r²SCAN can choose the wrong magnetic order, or give one to a crystal that really has none."], "caution": "The crystal's structure or ground state is in some doubt; see the notes after the results.", "values": {"static_permittivity": 25.7, "electronic_permittivity": 3.79, "ionic_permittivity": 22.0, "refractive_index": 1.95, "principal_refractive_indices": [1.808, 1.902, 2.12], "birefringence": 0.311, "reflectance_below_the_gap": 0.103, "electronic_polarisability_Å3_per_formula_unit": 10.2, "static_permittivity_tensor": [[60.0, 0, 2.21], [0, 9.92, 0], [2.21, 0, 7.37]], "electronic_permittivity_tensor": [[4.49, 0, -0.06], [0, 3.62, 0], [-0.06, 0, 3.27]], "born_charges_e": [{"site": "Cu", "mean": 2.31, "tensor": [[2.05, 0.11, -0.18], [0.46, 2.54, 0.49], [-0.42, -0.33, 2.34]]}, {"site": "Mo", "mean": 6.94, "tensor": [[10.03, 0, -0.16], [0, 5.93, 0], [0.25, 0, 4.87]]}, {"site": "O1", "mean": -3.16, "tensor": [[-7.69, 0, -0.05], [0, -0.74, 0], [-0.14, 0, -1.04]]}, {"site": "O2", "mean": -1.61, "tensor": [[-0.91, 0.06, 0.02], [-0.04, -2.44, -1.46], [-0.03, -0.98, -1.48]]}, {"site": "F", "mean": -1.44, "tensor": [[-1.28, -0.15, 0.17], [-0.19, -1.43, 0.74], [0.18, 1.0, -1.6]]}], "infrared_active_frequencies_cm-1": [84, 98, 121, 151, 184, 215, 220, 247, 284, 287, 293, 322, 327, 367, 390, 405, 456, 474, 555, 893, 978], "permittivity_that_each_adds": [0.17, 8.04, 0.1, 6.05, 0.08, 1.16, 0.62, 0.04, 2.07, 0.01, 0.66, 0.0, 0.03, 0.14, 0.01, 0.4, 0.11, 0.49, 1.42, 0.29, 0.08], "other_optical_frequencies_cm-1": [44, 67, 140, 161, 189, 216, 249, 278, 295, 306, 348, 383, 394, 447, 451, 553, 965, 972], "highest_polar_longitudinal_frequency_cm-1": 1020}, "structure": {"cell": {"a": 3.656, "b": 9.633, "c": 5.223, "beta": 105.74}, "sites": [["Cu", "2a", 0, 0, 0], ["Mo", "2e", 0.2147, 0.25, 0.5277], ["O", "2e", 0.7442, 0.25, 0.6191], ["O", "4f", 0.1247, 0.1106, 0.3097], ["F", "4f", 0.3402, 0.1085, 0.8577]], "relaxed_in": "r²SCAN", "starting_structure": "a calculated one from the Open Quantum Materials Database"}, "ground_state": {"method": "r²SCAN", "program": "dft", "energy_above_hull_meV_per_atom": 0, "magnetic_order": "antiferromagnetic"}, "notes_on_the_results": {"notes": ["Of the 22.0 that the ions add to the mean permittivity, 8.04 comes from the vibration at 98 cm⁻¹ (kinetic energy 48% Cu and 47% Mo), 6.05 from that at 151 cm⁻¹ (60% Cu, 22% F and 12% Mo) and 2.07 from that at 284 cm⁻¹ (58% O and 26% Cu). The lowest vibration that adds 0.1 or more is at 84 cm⁻¹ (64% Cu, 22% O and 13% F), and adds 0.17. The polar vibrations' mean frequency, weighted by what each adds and taken over inverse squares, is 134 cm⁻¹.", "The lowest optical vibration's kinetic energy is 50% O, 34% F and 17% Mo, and the highest one's 91% O.", "The structure's symmetry forbids piezoelectricity.", "For comparison, the crystal was relaxed again and calculated wholly in PBEsol, with a U of 7 eV on Cu and 4.38 eV on Mo. Its volume there is 0.6% larger. Its gap on the k-mesh is then 2.38 eV. That gives a mean electronic permittivity of 4.39 and a static one of 23.3, with the lowest vibration at 47 cm⁻¹. That relaxation, and any run in PBEsol with phonons or Berry phases, count in this record's times, but not in its values.", "The remaining notes are on the crystal's structure and ground state.", "Without a U, the gap in r²SCAN of a compound with moments on an open d shell can be several times too narrow."]}, "run_times": {"this_property": ["r²SCAN finite-difference Γ-point phonons with their ground state (28 atoms, 40 k-points, spin-polarised): 10 min on 16 vCPUs (Intel Xeon).", "r²SCAN single point with Berry-phase polarisation, 24 runs (28 atoms, 72 k-points, spin-polarised): 17 to 99 s each on 16 vCPUs (Intel Xeon), summing to 25 min.", "HSE06 single point (28 atoms, 12 k-points, spin-polarised): 51 s on 16 vCPUs (Intel Xeon).", "HSE06 DFPT permittivity and Born charges with their ground state (28 atoms, 12 k-points, further k-points of its own for the field's response, spin-polarised): 8.3 min on 32 vCPUs (Intel Xeon).", "PBEsol+U single point, 2 runs (28 atoms, 28 k-points, spin-polarised): 18 to 30 s each on 4 vCPUs (AMD EPYC).", "PBEsol+U single point (28 atoms, 108 k-points, spin-polarised): 23 s on 16 vCPUs (AMD EPYC).", "PBEsol+U search for the lowest filling of the orbitals (28 atoms, 8 k-points, spin-polarised, light settings): 49 s on 4 vCPUs (AMD EPYC).", "PBEsol+U relaxation (28 atoms, 28 k-points, spin-polarised, 6 steps): 11 s on 16 vCPUs (AMD EPYC).", "PBEsol+U single point with band energies, 2 runs (28 atoms, 108 k-points, spin-polarised): 29 s (bands at 44 k-points) and 42 s (bands at 88 k-points) on 16 vCPUs (AMD EPYC).", "PBEsol+U DFPT Γ-point phonons, permittivity and Born charges with their ground state (28 atoms, 40 k-points, further k-points of its own for the field's response, spin-polarised): 6.5 min on 16 vCPUs (Intel Xeon).", "Together these used 16 vCPU-hours."]}}